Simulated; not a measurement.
{"formula": "Mg2Pd4InSn", "space_group": "R-3m", "property": "electric field gradients and quadrupole couplings", "method": {"name": "r²SCAN", "program": "our DFT code", "known_error": "In our tests on 74 crystals, 83 quadrupole couplings of various elements lay typically 10% from the measured ones, and within 25% four times in five, though small ones can be far off."}, "notes": ["The gradients are for atoms at rest. Vzz is the tensor's principal value of largest size. A coupling is the size of eQVzz/h, for the isotope's tabulated quadrupole moment Q (Stone, IAEA, INDC(NDS)-0833, 2021). A site's number counts its element's sites in the structure's order.", "Spin–orbit coupling is left out, which can move the gradients at and beside In and Sn. In our tests it moved some heavy elements' by next to nothing, and Bi's in Bi₂Se₃ by over half."], "caution": "Some of these results are doubtful; see the notes after them.", "values": {"sites": {"Mg": {"Vzz_1e21_V_per_m2": -0.03}, "Pd1": {"Vzz_1e21_V_per_m2": 0.56, "asymmetry": 0.0, "isotope": "105Pd", "quadrupole_coupling_size_MHz": 8.86, "highest_NQR_line_MHz": 2.66}, "Pd2": {"Vzz_1e21_V_per_m2": -0.59, "asymmetry": 0.0, "isotope": "105Pd", "quadrupole_coupling_size_MHz": 9.4, "highest_NQR_line_MHz": 2.82}, "In": {"Vzz_1e21_V_per_m2": 0.88, "asymmetry": 0.0, "Vzz_axis": "along c (towards a neighbouring Pd)", "isotope": "115In", "quadrupole_coupling_size_MHz": 16.4, "highest_NQR_line_MHz": 2.74}, "Sn": {"Vzz_1e21_V_per_m2": -0.94, "asymmetry": 0.0}}}, "structure": {"cell": {"a": 4.552, "c": 22.274}, "sites": [["Mg", "6c", 0, 0, 0.2508], ["Pd", "6c", 0, 0, 0.1258], ["Pd", "6c", 0, 0, 0.3756], ["In", "3a", 0, 0, 0], ["Sn", "3b", 0, 0, 0.5]], "relaxed_in": "r²SCAN", "starting_structure": "a calculated one from the Alexandria database"}, "ground_state": {"method": "r²SCAN", "program": "our DFT code", "energy_above_hull_meV_per_atom": 0, "magnetic_order": "none"}, "notes_on_the_results": {"notes": ["By Löwdin's projections, In's p orbital along the axis of Vzz holds 0.88 electrons, and the two across it 0.89 each on average. These counts move charge from anions to cations, so they compare only between sites with like neighbours, and to about 0.03 electron. In our tests an imbalance of under 0.2 electron followed the gradient poorly.", "The gradient at Pd1 and Pd2 is what is left of large parts that cancel. In our repeats of gradients over 0.3 × 10²¹ V/m² that passed our other checks, our DFT code's and VASP's sizes differed by over a quarter at 3 of 36 sites of Pd and 12 of 55 of Pt.", "At Mg, Pd1, Pd2 and Sn, a coarser mesh of k-points may change the gradient by up to a quarter, or by 0.04 × 10²¹ V/m² where it is small.", "At Mg the asymmetry comes out as 0.00, and 25Mg's coupling and highest NQR line as 0.16 and 0.048 MHz. Only Vzz is given as a value, and it shows only that the gradient is near zero, since in a metal so small a one may be mostly the k-mesh's noise."]}, "run_times": {"this_property": ["Our DFT code, r²SCAN single point with electric field gradients (8 atoms, 2,916 k-points): 14 s on 16 vCPUs (AMD EPYC).", "Our DFT code, r²SCAN single point with electric field gradients (8 atoms, 1,372 k-points): 30 s on 4 vCPUs (AMD EPYC).", "Our DFT code, r²SCAN single point (8 atoms, 864 k-points): 31 s on 4 vCPUs (AMD EPYC).", "Together these used 7.8 vCPU-minutes."]}}